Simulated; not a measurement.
{"property": "formation energy and charge levels of a defect in a 2D semiconductor or insulator", "host": "monolayer ZrS₂ (1T)", "formula": "ZrS2", "defect": "a vacancy on a site of S beside a vacancy on a site of S across the layer", "symbol": "v_S–v_S(across)", "series": ["Atoms on a site of S, beside a vacancy on a site of S across the layer, in monolayer ZrS₂, with what is put in changing", "Monolayers with a vacancy on the site of an anion beside a vacancy on the site of an anion across the layer, with the host changing"], "method": "Plane-wave PAW DFT in our DFT code, on a free-standing monolayer that repeats only in its plane, with no symmetry and no vibrations. r²SCAN+rVV10 made 72 rough relaxations in a cell of 36 sites at one k-point, from different sites, remade bonds, random moves and net spins, and from the lowest neutral shapes among 120 relaxations in the learned potential PET-MAD and in another. r²SCAN+rVV10 relaxed the lowest few at each charge in the main cell of 108 sites at Γ, and HSE06, which has no dispersion here, relaxed the lowest few of those, and each charge's shape at the next. r²SCAN+rVV10 also tried HSE06's lowest. rev-vdW-DF2 relaxed only r²SCAN+rVV10's lowest, or failing that HSE06's. Each of these three functionals has its own lattice, which is held. Forces were brought under 0.025 eV/Å. The charges from −2 to +2 were tried. The screened hybrid is a single point on HSE06's structure. It is r²SCAN with a share of exact exchange that follows the sheet's calculated screening, from 9% at short range to 100% at long range. Spin–orbit coupling is only in the values that name it, which are single points with any moment along the normal. Each listed charge's lowest state in the main cell was tested by our DFT code's search for lower electronic states. A charged cell is corrected to a lone defect by our own form of the dielectric-slab correction (after Komsa and others, Phys. Rev. X 4, 031044), with r²SCAN+rVV10's static polarisabilities and the far atoms' potentials.", "lab_check_and_known_error": "This kind missed its lab check for levels, sites and ionisation energies, and passed it for the type of doping. The levels were measured by tunnelling in Mo and W dichalcogenides on substrates, while these sheets are free, and are themselves uncertain by 0.1 to 0.35 eV. With spin–orbit shifts added, HSE06's one-electron levels missed 21 measured depths by 0.30 eV on average (14% of the gap, against a mark of 10%), mostly by being shallower, and ordered 87% of clearly different pairs rightly. Its charge transition levels missed 12 by 0.29 eV (15%), the screened hybrid's by 0.27 (14%), and both ordered only 55% rightly. HSE06 had the measured type of doping in 24 of 26 cases, and the site, shape or spin in 10 of 14, some of them measured on thicker crystals, and two hosts' ionisation energies missed by 3% on average. Before doubtful measurements were set aside those were 25 of 29, 10 of 15 and, for three hosts, 6%. No formation energy was checked against a measurement. In r²SCAN+rVV10, and mostly in Mo and W dichalcogenides, a cell about twice as large moved formation energies and levels by 0.02 eV on average (under 1% of the mean energy or gap), though a shallow carrier's can move by 0.2. In that functional VASP repeated 49 formation energies to 0.02 eV on average (0.7% of their mean size), and 99 levels to under 0.01 eV (0.3% of the gap). In 59 cases from across this kind, a search with three times the starts found an HSE06 state that was over 0.1 eV lower (4% of a typical gap) at 10 of 195 charges, by up to 0.85 eV, though at none in a Mo or W dichalcogenide.", "definitions": "A defect counts as named while its guests stay near their sites and no other atom leaves its own by most of a bond. Other defects of the same atoms, such as swaps, weren't searched in full. Charge transition levels are thermodynamic, between the lowest shapes and spins found at each charge, and include the weakly screened energy of charging a sheet in vacuum. Of the band gaps, only the screened hybrid's and G₀W₀'s have that energy too, so a level just beyond another method's edge (a negative depth) can be inside a free sheet's gap. The screened hybrid's depths can be a few tenths of an eV too large, as its gap is mostly wider than G₀W₀'s and lacks spin–orbit coupling. A substrate or a dielectric would narrow the gap, and make donors and acceptors shallower. A carrier spreads over the cell if its mean weight on the outer half of the atoms is over 60% of that on all. A charge that is only such a carrier isn't counted, and a method that doesn't hold a charge has no value for its levels. A defect that is positive at mid-gap acts as a donor, and one that is negative as an acceptor, while a neutral one may still be a deep trap. There two charges are given where a level lies within 0.1 eV, and a neutral defect's spread carrier counts as given up. The screening length is 2π times the in-plane polarisability. One-electron levels are Kohn–Sham eigenvalues above that method's valence band, aligned by the far atoms with no charge correction. They're among the ten bands on either side of the last filled one, less those that spread over the cell. Without spin or spin–orbit coupling each holds two electrons. HSE06's solid reservoirs have r²SCAN+rVV10's cells, which are scaled to its own minimum unless they hold layers, chains or molecules. In a limit that is rich in one of the host's elements, the monolayer sets the other's, and no further compound is considered. A method in which the monolayer is unstable against its elements has no such limits. Heights count from the bent sheet, and nearest atoms are in Å from the defect's middle, with z along the normal. Moments are Hirshfeld's. A small v is a vacancy.", "notes": ["In HSE06 and r²SCAN+rVV10 neutral v_S–v_S(across) is metastable, since the same atoms are lower as another defect, which is described at the end. No barrier between them was calculated, and no other neutral value is of that form.", "v_S–v_S(across)(+2) has another spin within 0.05 eV in HSE06, so its spin is undecided.", "v_S–v_S(across)(+1) has a spin that may depend on the cell and its k-point, since carriers spread over the cell.", "v_S–v_S(across)(0) is counted, in r²SCAN+rVV10 and the runs that start from it, with a net spin of 2 μB.", "v_S–v_S(across)(0) has a spin that may depend on the cell and its k-point, since carriers spread over the cell.", "At the charge -1, r²SCAN+rVV10 didn't hold a further electron at the defect.", "At the charge -2, r²SCAN+rVV10 didn't hold a further electron at the defect.", "The charge +3 wasn't tried, and may be stable too."], "host_values": {"lattice_constants_Å": {"HSE06": [3.678], "r²SCAN+rVV10": [3.678], "rev-vdW-DF2": [3.664]}, "bonds_in_HSE06_Å": {"Zr–S": [2.56]}, "band_gap_eV": {"HSE06": 2.05, "screened hybrid": 2.86, "r²SCAN+rVV10": 1.54, "rev-vdW-DF2": 1.14, "r²SCAN+rVV10 with spin–orbit coupling": 1.49, "G₀W₀ from r²SCAN, on HSE06's structure": 2.77}, "valence_band_from_the_vacuum_eV": {"HSE06": -7.11, "screened hybrid": -7.51, "r²SCAN+rVV10": -6.8, "rev-vdW-DF2": -6.59, "r²SCAN+rVV10 with spin–orbit coupling": -6.76}, "static_screening_length_in_r²SCAN+rVV10_Å": 122.3, "carriers_trapped_by_the_perfect_sheet": {"about": "In the same cells and methods, the sheet with no defect was searched for a pair of holes or of electrons that traps itself, from joined atoms and broken bonds, and in HSE06 for a single carrier, from a few distortions. A positive depth means that they are lower trapped than in the band, and a negative one that the state is metastable. No barrier to trapping was calculated, and none of this was checked against a measurement.", "states": [{"carriers": "two holes", "structure_in_HSE06": "Of the host's atoms, these have drawn together: S–S from 3.68 to 2.08 Å. Of the host's atoms, these have drawn apart: S–Zr from 2.56 to 3.67 Å (×2). The sheet bends by 0.3 Å across the cell.", "transition": "(+2/0)", "above_the_valence_band_eV": {"HSE06": -0.04, "screened hybrid": 0.24, "r²SCAN+rVV10": -0.44}}]}, "formation_energy_eV_per_formula_unit": {"HSE06": -5.29, "r²SCAN+rVV10": -5.19, "rev-vdW-DF2": -4.7}}, "formation_energy_when_neutral_eV": {"caution": "Some of these results are doubtful; see the notes after them.", "from α-S": {"HSE06": 7.26, "r²SCAN+rVV10": 7.1, "rev-vdW-DF2": 6.22}, "Zr-rich": {"HSE06": 1.97, "r²SCAN+rVV10": 1.91, "rev-vdW-DF2": 1.52}, "S-rich": {"HSE06": 7.26, "r²SCAN+rVV10": 7.1, "rev-vdW-DF2": 6.22}, "notes_on_the_results": {"caution": ["A carrier spreads over the cell, so this value depends on the cell's size. In r²SCAN+rVV10 it moves by +0.30 eV from Γ to the zone's boundary. At the charge 0, r²SCAN+rVV10 has another shape or spin than HSE06, and rev-vdW-DF2 starts from that. At the charge 0 the same atoms were 0.3 eV lower as another defect, in HSE06, which isn't counted."]}}, "energy_to_part_it_into_its_two_neutral_defects_eV": {"HSE06": -0.45, "r²SCAN+rVV10": -0.51, "rev-vdW-DF2": -0.66}, "charge_with_the_Fermi_level_at_mid_gap": {"HSE06": "+2", "screened hybrid": "+2", "r²SCAN+rVV10": "+2", "rev-vdW-DF2": "+2 or +1"}, "charges_stable_within_the_gap": {"HSE06": [2, 1, 0], "screened hybrid": [2, 1, 0]}, "charge_transition_levels": [{"transition": "(+2/+1)", "caution": "Some of these results are doubtful; see the notes after them.", "from_the_vacuum_eV": {"HSE06": -5.64, "screened hybrid": -5.65, "r²SCAN+rVV10": -5.79, "rev-vdW-DF2": -5.97, "r²SCAN+rVV10 with spin–orbit coupling": -5.79}, "above_the_valence_band_eV": {"HSE06": 1.47, "screened hybrid": 1.85, "r²SCAN+rVV10": 1.01, "rev-vdW-DF2": 0.62, "r²SCAN+rVV10 with spin–orbit coupling": 0.97}, "below_the_conduction_band_eV": {"HSE06": 0.59, "screened hybrid": 1.0, "r²SCAN+rVV10": 0.53, "rev-vdW-DF2": 0.51, "r²SCAN+rVV10 with spin–orbit coupling": 0.53}, "notes_on_the_results": {"caution": ["A carrier spreads over the cell, so this is a shallow, band-like level whose depth is mostly set by the cell's size, above all in the screened hybrid. In r²SCAN+rVV10 it moves by +0.03 eV from Γ to the zone's boundary."]}}, {"transition": "(+1/0)", "caution": "Some of these results are doubtful; see the notes after them.", "from_the_vacuum_eV": {"HSE06": -5.3, "screened hybrid": -5.32, "r²SCAN+rVV10": -5.46, "rev-vdW-DF2": -5.65, "r²SCAN+rVV10 with spin–orbit coupling": -5.46}, "above_the_valence_band_eV": {"HSE06": 1.81, "screened hybrid": 2.19, "r²SCAN+rVV10": 1.34, "rev-vdW-DF2": 0.95, "r²SCAN+rVV10 with spin–orbit coupling": 1.3}, "below_the_conduction_band_eV": {"HSE06": 0.24, "screened hybrid": 0.67, "r²SCAN+rVV10": 0.19, "rev-vdW-DF2": 0.19, "r²SCAN+rVV10 with spin–orbit coupling": 0.19}, "notes_on_the_results": {"caution": ["A carrier spreads over the cell, so this is a shallow, band-like level whose depth is mostly set by the cell's size, above all in the screened hybrid. In r²SCAN+rVV10 it moves by +0.05 eV from Γ to the zone's boundary. At the charge 0, r²SCAN+rVV10 has another shape or spin than HSE06, and rev-vdW-DF2 starts from that. At the charge 0 the same atoms were 0.3 eV lower as another defect, in HSE06, which isn't counted."]}}], "agreement_of_the_methods": "HSE06, r²SCAN+rVV10 and rev-vdW-DF2 agree on the sign of the formation energy from the elements, and span 1.04 eV, or 14% of the largest. HSE06, screened hybrid, r²SCAN+rVV10 and rev-vdW-DF2 agree on its charge at mid-gap, though a level lies close to there. From the vacuum, the 4 functionals' (+2/+1) levels span 0.33 eV, or 16% of HSE06's gap. From the vacuum, the 4 functionals' (+1/0) levels span 0.35 eV, or 17% of HSE06's gap.", "states": [{"charge": 2, "method": "HSE06", "net_spin_μB": 2, "structure": "A site of S is empty, and around it Zr–Zr is 4.10 (×2) and 4.27 Å, against 3.68 Å in the perfect sheet. A site of S is empty, and around it Zr–Zr is 4.09 (×2) and 4.27 Å, against 3.68 Å in the perfect sheet. The two sites are 3.56 Å apart.", "largest_moments_μB": ["Zr 0.36", "Zr 0.36", "Zr 0.07", "Zr 0.07"], "electrons_spread_over_the_cell": 1, "one_electron_levels_in_the_gap_eV": {"HSE06": ["1.12: up, filled, 71% on Zr, 29% on S"], "r²SCAN+rVV10 with spin–orbit coupling": ["0.86: filled"]}, "charge_correction_eV": 1.82, "nearest_atoms": ["Zr 1.07 1.84 0.00", "Zr -1.06 -1.85 -0.01", "Zr -3.02 1.74 -0.28", "Zr 3.02 -1.74 0.29", "S 0.87 -2.53 1.40", "S -0.87 2.53 -1.40", "S 2.63 0.51 1.40", "S -2.63 -0.51 -1.40", "S -2.77 3.65 1.31", "S 4.54 -0.58 -1.31", "S -4.54 0.57 1.31", "S 2.77 -3.65 -1.31", "S -2.80 -2.64 1.44", "S 2.80 2.64 -1.44", "S 0.89 3.75 1.43", "S -0.89 -3.75 -1.44"], "next_states_found": [{"higher_by_eV": {"HSE06": 0.03}, "net_spin_μB": 0, "structure": "A site of S is empty, and around it Zr–Zr is 3.95 (×2) and 4.00 Å, against 3.68 Å in the perfect sheet. A site of S is empty, and around it Zr–Zr is 3.94 (×2) and 4.00 Å, against 3.68 Å in the perfect sheet. The two sites are 3.56 Å apart."}]}, {"charge": 1, "method": "HSE06", "net_spin_μB": 3, "structure": "A site of S is empty, and around it Zr–Zr is 4.10 (×2) and 4.29 Å, against 3.68 Å in the perfect sheet. A site of S is empty, and around it Zr–Zr is 4.10 (×2) and 4.29 Å, against 3.68 Å in the perfect sheet. The two sites are 3.56 Å apart.", "largest_moments_μB": ["Zr 0.40", "Zr 0.40", "Zr 0.10", "Zr 0.10", "Zr 0.10", "Zr 0.10", "Zr 0.09"], "electrons_spread_over_the_cell": 2, "one_electron_levels_in_the_gap_eV": {"HSE06": ["1.14: up, filled, 71% on Zr, 29% on S"], "r²SCAN+rVV10 with spin–orbit coupling": ["0.84: filled"]}, "charge_correction_eV": 0.5, "nearest_atoms": ["Zr 1.07 1.86 0.00", "Zr -1.07 -1.86 0.00", "Zr 3.01 -1.74 0.26", "Zr -3.02 1.74 -0.26", "S -0.87 2.53 -1.39", "S 0.87 -2.53 1.39", "S -2.63 -0.51 -1.39", "S 2.63 0.51 1.39", "S -2.77 3.65 1.33", "S 2.77 -3.65 -1.33", "S 4.55 -0.58 -1.33", "S -4.55 0.57 1.33", "S 2.80 2.65 -1.45", "S 0.90 3.75 1.45", "S -2.80 -2.65 1.45", "S -0.90 -3.75 -1.45"]}, {"charge": 0, "method": "HSE06", "net_spin_μB": 4, "structure": "A site of S is empty, and around it Zr–Zr is 4.10 (×2) and 4.29 Å, against 3.68 Å in the perfect sheet. A site of S is empty, and around it Zr–Zr is 4.10 (×2) and 4.29 Å, against 3.68 Å in the perfect sheet. The two sites are 3.56 Å apart.", "largest_moments_μB": ["Zr 0.41", "Zr 0.41", "Zr 0.12", "Zr 0.12", "Zr 0.10", "Zr 0.10", "Zr 0.10"], "electrons_spread_over_the_cell": 3, "one_electron_levels_in_the_gap_eV": {"HSE06": ["1.12: up, filled, 71% on Zr, 29% on S"], "r²SCAN+rVV10 with spin–orbit coupling": ["0.83: filled"]}, "nearest_atoms": ["Zr 1.07 1.85 0.00", "Zr -1.07 -1.86 0.00", "Zr -3.02 1.74 -0.25", "Zr 3.02 -1.74 0.25", "S -2.63 -0.51 -1.39", "S -0.88 2.53 -1.39", "S 2.63 0.51 1.39", "S 0.88 -2.53 1.39", "S 2.78 -3.66 -1.34", "S 4.55 -0.58 -1.34", "S -2.78 3.66 1.34", "S -4.55 0.58 1.34", "S 0.90 3.75 1.45", "S 2.80 2.65 -1.46", "S -2.80 -2.65 1.46", "S -0.90 -3.75 -1.45"], "next_states_found": [{"higher_by_eV": {"HSE06": 0.26}, "net_spin_μB": 0, "structure": "A site of S is empty, and around it Zr–Zr is 4.27 (×2) and 4.83 Å, against 3.68 Å in the perfect sheet. A site of S is empty, and around it Zr–Zr is 4.27 (×2) and 4.83 Å, against 3.68 Å in the perfect sheet. The two sites are 3.56 Å apart."}]}], "lowest_neutral_shapes_of_the_search": [{"method": "r²SCAN+rVV10, roughly, in the small cell", "above_the_lowest_eV": 0.0, "net_spin_μB": 0, "structure": "A site of S is empty, and around it Zr–Zr is 4.20, 4.25 and 4.82 Å, against 3.68 Å in the perfect sheet. A site of S is empty, and around it Zr–Zr is 4.20, 4.25 and 4.82 Å, against 3.68 Å in the perfect sheet. The two sites are 3.58 Å apart."}, {"method": "r²SCAN+rVV10, roughly, in the small cell", "above_the_lowest_eV": 0.01, "net_spin_μB": 0, "structure": "A site of S is empty, and around it Zr–Zr is 3.79 (×2) and 4.15 Å, against 3.68 Å in the perfect sheet. A site of S is empty, and around it Zr–Zr is 4.13, 4.15 and 4.17 Å, against 3.68 Å in the perfect sheet. The two sites are 3.58 Å apart."}, {"method": "r²SCAN+rVV10, roughly, in the small cell", "above_the_lowest_eV": 0.04, "net_spin_μB": 0, "structure": "A site of S is empty, and around it Zr–Zr is 4.10, 4.15 and 4.51 Å, against 3.68 Å in the perfect sheet. A site of S is empty, and around it Zr–Zr is 4.07, 4.12 and 4.51 Å, against 3.68 Å in the perfect sheet. The two sites are 3.58 Å apart."}], "the_same_neutral_atoms_as_another_defect": {"lower_by_eV": {"HSE06": 0.29, "r²SCAN+rVV10": 0.33}, "method": "HSE06", "net_spin_μB": 0, "structure": "One S lies 1.56 Å inwards and 0.39 Å sideways from a site of S, with 3 Zr at 2.42 and 2.62 (×2) Å. A site of S is empty, and around it Zr–Zr is 3.98, 4.33 and 4.60 Å, against 3.68 Å in the perfect sheet. A site of S is empty, and around it Zr–Zr is 3.98, 4.32 and 4.60 Å, against 3.68 Å in the perfect sheet. The sheet bends by 0.4 Å across the cell."}, "run_times": ["r²SCAN+rVV10 single point in our DFT code (36 atoms): 11 s on 4 vCPUs (AMD EPYC).", "r²SCAN+rVV10 rough relaxations of the search, up to eight in turn, in our DFT code, 17 runs (34 atoms): 35 to 1,567 s each on 4 vCPUs (AMD EPYC, Intel Xeon).", "relaxations with a learned potential, and not DFT (34 atoms): 12 s on one shared H100.", "relaxations with the learned potential PET-MAD, and not DFT (34 atoms): 79 s on 16 vCPUs (AMD EPYC).", "r²SCAN+rVV10 single point in our DFT code, 5 runs (106 to 108 atoms): 29 to 403 s each on 16 vCPUs (AMD EPYC, Intel Xeon).", "r²SCAN+rVV10 relaxation in our DFT code, 11 runs (106 atoms): 43 to 634 s each on 16 vCPUs (AMD EPYC, Intel Xeon).", "HSE06 single point in our DFT code (108 atoms): 15 s on one H200.", "HSE06 relaxation in our DFT code, 5 runs (106 atoms): 12 to 17 s each on one H200.", "HSE06 relaxation in our DFT code (106 atoms): 341 s on 16 vCPUs (Intel Xeon).", "r²SCAN+rVV10 search for a lower electronic state in our DFT code, 6 runs (106 atoms): 139 to 1,990 s each on 16 vCPUs (AMD EPYC, Intel Xeon).", "HSE06 search for a lower electronic state in our DFT code, 4 runs (106 atoms): 25 to 121 s each on one H200.", "HSE06 search for a lower electronic state in our DFT code (106 atoms): 2,273 s on 16 vCPUs (Intel Xeon).", "screened hybrid single point in our DFT code (108 atoms): 24 s on one H100.", "screened hybrid single point with a search for a lower electronic state in our DFT code, 3 runs (106 atoms): 86 to 117 s each on one H200.", "rev-vdW-DF2 single point in our DFT code (108 atoms): 21 s on 16 vCPUs (AMD EPYC).", "rev-vdW-DF2 relaxation with a search for a lower electronic state in our DFT code, 3 runs (106 atoms): 148 to 492 s each on 16 vCPUs (Intel Xeon).", "r²SCAN+rVV10 spin–orbit single point in our DFT code (108 atoms): 16 s on one H200.", "r²SCAN+rVV10 spin–orbit single point with a search for a lower electronic state in our DFT code, 2 runs (106 atoms): 31 to 44 s each on one H100.", "r²SCAN+rVV10 spin–orbit single point with a search for a lower electronic state in our DFT code (106 atoms): 36 s on one H200.", "HSE06 search for a lower electronic state in our DFT code (106 atoms): 143 s on one H100."]}